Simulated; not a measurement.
{"formula": "AgIn4SbSe8", "space_group": "R3m", "property": "plasma frequency and Fermi velocity", "method": {"name": "r²SCAN+rVV10", "program": "The DFT code and BoltzTraP2 26.3.1", "known_error": "In our tests on 28 metals, its plasma frequencies missed the measured ones by 13% in the median and were mostly too high, most of all in the magnets Fe and FeSn, at 1.7 and 2.6 times the measured."}, "notes": ["BoltzTraP2 interpolated the bands from 189 irreducible k-points. The sums over the Fermi surface are at 300 K, without spin–orbit coupling. The plasma frequency is Drude's, unscreened. All electrons are taken to have one mean free path λ, which isn't calculated. Correlations that make electrons heavier are left out.", "The remaining notes are on the crystal's structure and ground state.", "r²SCAN+rVV10 puts Cu's and Ag's filled d levels too high, so such a compound's gap is typically 0.6 to 1.1 eV too narrow, and can close."], "caution": "Some of these results are doubtful; see the notes after them.", "structure": {"cell": {"a": 8.111, "c": 19.74}, "sites": [["Ag", "3a", 0, 0, 0], ["In", "3a", 0, 0, 0.2484], ["In", "9b", 0.1738, 0.8262, 0.4584], ["Sb", "3a", 0, 0, 0.6333], ["Se", "3a", 0, 0, 0.3844], ["Se", "3a", 0, 0, 0.8687], ["Se", "9b", 0.1594, 0.8406, 0.7139], ["Se", "9b", 0.1739, 0.8261, 0.2025]], "relaxed_in": "r²SCAN+rVV10", "starting_structure": "a calculated one from the Alexandria database"}, "values": {"plasma_frequency_eV": 0.81, "rms_fermi_velocity_1e5_m_per_s": 2.67, "resistivity_times_mean_free_path_1e-16_ohm_m2": 289, "lowest_plasma_frequency_eV": 0.78, "highest_plasma_frequency_eV": 0.87, "resistivity_times_mean_free_path_along_best_axis_1e-16_ohm_m2": 258, "resistivity_times_mean_free_path_along_worst_axis_1e-16_ohm_m2": 308}, "ground_state": {"method": "r²SCAN+rVV10", "program": "dft", "energy_above_hull_meV_per_atom": 25, "magnetic_order": "none"}, "notes_on_the_results": {"notes": ["The plasma frequency is 0.78 eV in the ab plane and 0.87 along c, with a root mean square of 0.81. On their own k-mesh, these sums have 0.095 states per eV and atom at the Fermi level.", "The resistivity times λ is 308 × 10⁻¹⁶ Ω m² in the ab plane and 258 along c, with a harmonic mean of 289.", "In this method it has few carriers, whose number rests on a slight overlap of the bands, so these figures are only rough."]}, "run_times": {"this_property": ["r²SCAN+rVV10 single point with band energies, 5 runs (14 atoms, 5×5×5 k-mesh): from 16 s (bands at 32 k-points) to 70 s (bands at 320 k-points) on 16 vCPUs (AMD EPYC), summing to 3.4 min.", "BoltzTraP2, band interpolation and Boltzmann transport, 3 runs (14 atoms, 2 bands): from 3 s (32 irreducible k-points) to 3 s (189 irreducible k-points) on 4 vCPUs (AMD EPYC), summing to 9 s.", "Together these used 54 vCPU-minutes."]}}